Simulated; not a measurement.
{"step": "CpH* → (Cp)* + H*", "abbreviations": {"CpH": "cyclopentadiene, C5H6", "Cp": "cyclopentadienyl, C5H5"}, "face": "Ru(10-11)", "about": "Part of a network of reactions for the thermal atomic layer deposition of Ru on itself. The slab was cut from the crystal at rev-vdW-DF2's lattice (a = 2.711, c = 4.276 Å), and is 6.5 Å thick, with its lowest 50% of atoms held. In rev-vdW-DF2 its surface energy is 10% above that of the lowest face that was tried, (0001). In rev-vdW-DF2's tests of this slab with Cl, CO and an adatom, a finer k-mesh than the energies' moved an energy of adsorption by up to 0.02 eV (1.0%), a wider cell (where the site was the same) by 0.008 eV (0.4%), and more held layers by 0.09 eV (4.8%), where the percentages are of those energies' mean size.", "method": "Plane-wave PAW DFT in our DFT code. rev-vdW-DF2 made the structures and vibrations, from starts that learned potentials proposed, and r²SCAN+rVV10, optB88-vdW and RPBE are single points on those structures. optB88-vdW is close kin to rev-vdW-DF2, so their agreement shows little, and RPBE has no dispersion, so it binds large fragments too weakly. A star marks what is adsorbed. Each fragment is alone in its cell on a clean face, where a film that grows is crowded and rough. Energies are electronic, with no zero-point energy unless they say so. The slab is Ru56, with its lowest 28 atoms held, in a cell of 0.93 nm² by 22.5 Å, with a dipole correction. Its k-mesh is 2×2 shifted for structures and 3×3 for energies, which are extrapolated from a Gaussian smearing of 0.2 eV. Each energy had a search for lower electronic states. rev-vdW-DF2's also tested for a magnet, and the other methods have spin only where it found one. Wavenumbers are with the slab held still, so by the reduced mass the stretch of a bond to one of its atoms is too low, by up to about half where that atom is much the lighter. Reactants and products are each at their lowest found, and apart, from runs that aren't among those timed here. Free molecules and solids were relaxed in rev-vdW-DF2 too, in cells and meshes of their own, and each method has one cutoff for them and the slab. Atoms count as bonded within 1.22 times the sum of their covalent radii plus 0.1 Å, and hollows of different stacking aren't told apart.", "search": "The learned potential PET-MAD began 18 scans and 40 guesses with the bonds half made, and refined the lowest, which it also tried at 24 other places. Another learned potential climbed from 32 copies of the lowest tops. DFT tried 4 of the lowest paths, and a lower one may exist. Moves between sites and conformers are taken to be faster than the step. One calculator jumped between all these structures, which is the likely cause of any warning on its trajectory's energy.", "known_errors": ["Against 15 barriers of small molecules on Ru, Rh, Ir and NiAl, derived from measurements (three are those of functionals that match molecular beams, one of them RPBE), the mean absolute error was 0.41 eV (46% of the mean size) in rev-vdW-DF2, 0.50 (55%) in r²SCAN+rVV10, 0.35 (39%) in optB88-vdW and 0.16 (18%) in RPBE. On average rev-vdW-DF2 put the 7 from the gas 0.56 eV (77%) too low, the 5 splittings on the surface 0.29 eV (31%) too low and the 3 recombinations 0.28 eV (22%) too high. In rev-vdW-DF2, 29 differences between them of over 0.2 eV (0.87 on average) were 58% off, and 86% had the right sign. So rev-vdW-DF2 missed our pass mark (0.2 eV and 25%, with differences under 50% off and 85% right in sign). RPBE met it. Trends between faces are barely tested. No measured case had a halogen, a precursor or a large ligand, or was on Mo or a silicide.", "A random 162 steps were searched again on PET-MAD alone, about three times as hard and from another seed. In rev-vdW-DF2 its top was over 0.1 eV lower (about 14% of a typical barrier) in 24, and that much higher in 11. Only 10 of the lower ones were converged saddles that lead to the products, and those were at most 0.5 eV lower.", "As a test of the program alone, VASP made r²SCAN+rVV10 single points on the same structures for 1099 steps of smaller fragments without spin. Its barriers differed from our DFT code's by a mean 0.004 eV (0.6% of their mean size), and by at most 0.03."], "outcome": "The top is a saddle that was converged on DFT's forces, with a negative curvature along its mode. DFT relaxations from its two sides gave the structures before and after it. Those could stop at 0.05 eV/Å, so either may be a shelf and no true minimum.", "top_above_the_reactants_eV": {"rev-vdW-DF2": 0.31, "r²SCAN+rVV10": 0.34, "optB88-vdW": 0.35, "RPBE": 0.33, "range": "0.04 eV, 12% of their mean size (0.04 eV without RPBE)"}, "top_above_the_free_molecule_eV": {"rev-vdW-DF2": -2.44, "r²SCAN+rVV10": -2.83, "optB88-vdW": -2.15, "RPBE": -0.74, "range": "2.09 eV, 102% of their mean size (0.68 eV without RPBE)", "signs": "agree"}, "reaction_energy_eV": {"rev-vdW-DF2": -0.66, "r²SCAN+rVV10": -0.7, "optB88-vdW": -0.61, "RPBE": -0.6, "range": "0.10 eV, 16% of their mean size (0.09 eV without RPBE)", "signs": "agree"}, "rates": {"about": "By transition-state theory, at kT/h over the highest in free energy of the top and the two sides, with no tunnelling, diffusion or count of equivalent paths. Where two fragments meet, a constant is per site, and is to be multiplied by both coverages. The adsorbate's atoms vibrate harmonically on a rigid slab, with imaginary modes and those under 50 cm⁻¹ raised to that, which understates the entropy of what is loosely bound.", "°C": [200, 300, 400], "forward": {"rev-vdW-DF2_zero_point_change_to_the_top_eV": -0.13, "rev-vdW-DF2_prefactor_over_the_top_at_300_°C_per_s": "1.4e+13", "log10_rate_constant_per_s": {"rev-vdW-DF2": [11.2, 11.6, 11.9], "r²SCAN+rVV10": [10.8, 11.3, 11.6], "optB88-vdW": [10.7, 11.2, 11.6], "RPBE": [10.9, 11.4, 11.7], "range": [0.5, 0.4, 0.3], "range_without_RPBE": [0.5, 0.4, 0.3]}}, "backward": {"rev-vdW-DF2_zero_point_change_to_the_top_eV": 0.0, "rev-vdW-DF2_prefactor_over_the_top_at_300_°C_per_s": "1.2e+13", "log10_rate_constant_per_s": {"rev-vdW-DF2": [2.7, 4.6, 5.9], "r²SCAN+rVV10": [2.0, 4.0, 5.4], "optB88-vdW": [2.8, 4.6, 5.9], "RPBE": [3.1, 4.9, 6.1], "range": [1.1, 0.9, 0.7], "range_without_RPBE": [0.8, 0.6, 0.5]}}, "from_the_gas": {"about": "Of an ideal gas that is trapped at every collision, and then either leaves or takes this step, on 15 sites a nm².", "collisions_per_site_and_s_at_10_Pa": [9900.0, 9000.0, 8300.0], "log10_chance_per_collision": {"rev-vdW-DF2": [0.0, 0.0, 0.0], "r²SCAN+rVV10": [0.0, 0.0, 0.0], "optB88-vdW": [0.0, 0.0, 0.0], "RPBE": [0.0, 0.0, 0.0], "range": [0.0, 0.0, 0.0], "range_without_RPBE": [0.0, 0.0, 0.0]}}}, "in_rev-vdW-DF2": {"apart": {"CpH*": "C to 2 Ru (×2); C to 1 Ru (×2); H to 1 Ru", "(Cp)*": "C to 1 Ru (×3); C to 2 Ru (×2)", "H*": "H to 3 Ru"}, "along_the_path": {"before": {"eV_against_the_top_on_the_structures_mesh": -0.3, "parting_C7–H9_Å": 1.15, "bonded": "C to 2 Ru (×2); C to 1 Ru (×2); H to 1 Ru"}, "top": {"eV_against_the_top_on_the_structures_mesh": 0.0, "parting_C7–H9_Å": 1.54, "bonded": "C to 2 Ru (×2); C to 1 Ru (×3); H to 1 Ru"}, "after": {"eV_against_the_top_on_the_structures_mesh": -0.81, "parting_C7–H9_Å": 2.71, "bonded": "C to 2 Ru (×2); C to 1 Ru (×3); H to 2 Ru"}}, "at_the_top": {"bonds_to_the_slab_Å": {"C1–Ru(s)": [2.24, 2.38], "C3–Ru(s)": [2.24, 2.38], "C5–Ru(s)": [2.14], "C7–Ru(s)": [2.28], "H9–Ru(s)": [1.66], "C10–Ru(s)": [2.14]}, "own_bonds_Å": {"C1–C3": 1.49, "C3–C5": 1.47, "C5–C7": 1.5, "C1–C10": 1.47, "C7–C10": 1.5}, "bader_charge_e": -0.55, "bader_charges_e": {"C1": -0.19, "C3": -0.19, "C5": -0.13, "C7": -0.08, "C10": -0.13}, "work_function_eV": {"clean": 5.2, "with_it": 4.23}, "d_band_centre_of_the_bonded_atoms_when_clean_eV": -1.38, "largest_move_of_a_slab_atom_Å": 0.14, "wavenumbers_cm-1": "920i 127 147 183 323 329 387 424 521 603 699 707 774 778 863 891 895 911 919 987 1018 1094 1165 1187 1210 1257 1278 1939 2769 2787 2937 3051 3052", "structure_Å": "C1 0.00 0.00 1.62; H2 -0.84 0.56 2.10; C3 0.00 -1.49 1.62; H4 -0.85 -2.04 2.10; C5 1.37 -1.95 1.86; H6 1.56 -2.89 2.39; C7 2.24 -0.75 2.13; H8 2.71 -0.75 3.13; H9 3.73 -0.79 1.72; C10 1.38 0.45 1.86; H11 1.58 1.39 2.38; Ru(s) 1.06 0.64 -0.25; Ru(s) -1.65 0.63 0.02; Ru(s) 1.06 -2.13 -0.25; Ru(s) -1.66 -2.12 0.03; Ru(s) 3.32 -0.74 0.12"}}, "notes": ["No barrier was sought between the gas and its adsorbed state."], "run_times": ["a search for a fragment's poses with the learned potential PET-MAD (67 atoms): 393 s on 16 vCPUs (AMD EPYC).", "a search for a step's saddles with the learned potential PET-MAD (67 atoms): 772 s on 16 vCPUs (Intel Xeon).", "rev-vdW-DF2 search for a saddle and its ends in our DFT code, with the learned potential PET-MAD choosing the steps (67 atoms): 951 s on 16 vCPUs (Intel Xeon).", "rev-vdW-DF2 relaxation of a slab in our DFT code (56 atoms): 27 s on 16 vCPUs (AMD EPYC).", "rev-vdW-DF2 single point on a slab in our DFT code, with a search for lower electronic states, 3 runs (56 to 67 atoms): 19 to 418 s each on 16 vCPUs (AMD EPYC, Intel Xeon).", "r²SCAN+rVV10 single point on a slab in our DFT code, with a search for lower electronic states, 2 runs (56 to 67 atoms): 134 to 403 s each on 16 vCPUs (AMD EPYC, Intel Xeon).", "optB88-vdW single point on a slab in our DFT code, with a search for lower electronic states, 2 runs (56 to 67 atoms): 40 to 45 s each on 16 vCPUs (AMD EPYC).", "RPBE single point on a slab in our DFT code, with a search for lower electronic states, 2 runs (56 to 67 atoms): 35 to 65 s each on 16 vCPUs (Intel Xeon).", "searches for saddles and their ends with a learned potential, and not DFT (67 atoms): 15 s on one shared H100.", "rev-vdW-DF2 force constants of an adsorbate by finite differences in our DFT code, 2 runs (67 atoms): 658 to 888 s each on 16 vCPUs (Intel Xeon)."]}